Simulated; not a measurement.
{"formula": "PdAs2O6", "space_group": "P-31m", "property": "dielectric response", "method": {"name": "PBEsol+U (U = 3.5 eV on Pd) perturbation theory, at 0 K, in its magnetic order", "program": "dft", "known_error": "In our tests of PBEsol on magnetic insulators, nearly all with a U, the electronic permittivity was typically 17% above the measured one (17 crystals, whose mean errors ran from 5 to 40%), and the static one typically 15% off, mostly too high, and at worst by about 43% (19, many measured at room temperature), but no tested crystal had a moment on a 4d or 5d metal."}, "notes": ["The indices and the reflectance, at normal incidence, hold well below the gap and above the vibrations, and the polarisability is by Clausius and Mossotti's relation. A single permittivity is a mean over directions, and the single index and the reflectance follow from the mean electronic permittivity. The principal indices are listed lowest first, and the birefringence is their spread.", "Tensors have x along a and y in the plane of a and b, and a Born tensor is that of the atom at its site's listed position, with a row for each direction of the field.", "The listed frequencies are harmonic, at Γ and transverse, with each degenerate set given once. Stability away from Γ wasn't calculated.", "The remaining notes are on the crystal's structure and ground state.", "r²SCAN can choose the wrong magnetic order, or give one to a crystal that really has none."], "caution": "The crystal's structure or ground state is in some doubt; see the notes after the results.", "values": {"static_permittivity": 11.6, "electronic_permittivity": 5.82, "ionic_permittivity": 5.74, "refractive_index": 2.41, "principal_refractive_indices": [2.401, 2.401, 2.434], "birefringence": 0.033, "reflectance_below_the_gap": 0.171, "electronic_polarisability_Å3_per_formula_unit": 14.0, "static_permittivity_tensor": [[11.8, 0, 0], [0, 11.8, 0], [0, 0, 11.0]], "electronic_permittivity_tensor": [[5.77, 0, 0], [0, 5.77, 0], [0, 0, 5.92]], "born_charges_e": [{"site": "Pd", "mean": 2.58, "tensor": [[2.38, 0, 0], [0, 2.38, 0], [0, 0, 2.98]]}, {"site": "As", "mean": 4.56, "tensor": [[5.0, 0, 0], [0, 5.0, 0], [0, 0, 3.69]]}, {"site": "O", "mean": -1.95, "tensor": [[-1.83, 0, -0.73], [0, -2.29, 0], [-0.69, 0, -1.73]]}], "infrared_active_frequencies_cm-1": [161, 185, 334, 348, 530, 587, 598], "permittivity_that_each_adds": [0.91, 0.11, 0.03, 1.67, 2.26, 0.0, 0.76], "other_optical_frequencies_cm-1": [185, 280, 390, 392, 523, 607, 679, 702, 723], "highest_polar_longitudinal_frequency_cm-1": 708}, "structure": {"cell": {"a": 4.842, "c": 4.688}, "sites": [["Pd", "1a", 0, 0, 0], ["As", "2d", "1/3", "2/3", 0.5], ["O", "6k", 0.3719, 0, 0.2838]], "relaxed_in": "r²SCAN", "starting_structure": "a calculated one from the Materials Project"}, "ground_state": {"method": "r²SCAN", "program": "dft", "energy_above_hull_meV_per_atom": 0, "magnetic_order": "antiferromagnetic"}, "notes_on_the_results": {"notes": ["Perturbation theory here doesn't take r²SCAN with spin, so the crystal was relaxed again in PBEsol+U, with a U of 3.5 eV on Pd. These results are for that crystal, and the structure that is given is the one from which it began. The new cell is the same size, and its gap on the k-mesh is 2.01 eV.", "Of the 5.74 that the ions add to the mean permittivity, 2.26 comes from the vibration at 530 cm⁻¹ (kinetic energy 81% O and 18% As), 1.67 from that at 348 cm⁻¹ (85% O and 14% As) and 0.91 from that at 161 cm⁻¹ (62% Pd, 27% O and 10% As). The polar vibrations' mean frequency, weighted by what each adds and taken over inverse squares, is 302 cm⁻¹.", "The lowest optical vibration's kinetic energy is 62% Pd, 27% O and 10% As, and the highest one's 97% O.", "The structure's symmetry forbids piezoelectricity.", "The remaining notes are on the crystal's structure and ground state.", "Without a U, the gap in r²SCAN of a compound with moments on an open d shell can be several times too narrow."]}, "run_times": {"this_property": ["PBEsol+U single point, 2 runs (18 atoms, spin-polarised): 8 s (75 k-points) and 12 s (256 k-points) on 4 vCPUs (AMD EPYC).", "PBEsol+U relaxation (18 atoms, 75 k-points, spin-polarised, 5 steps): 8 s on 16 vCPUs (AMD EPYC).", "PBEsol+U single point with band energies, 3 runs (18 atoms, 256 k-points, spin-polarised): from 5 s (bands at 22 k-points) to 10 s (bands at 42 k-points) on 16 vCPUs (AMD EPYC), summing to 25 s.", "PBEsol+U DFPT Γ-point phonons, permittivity and Born charges with their ground state (18 atoms, 75 k-points, 6×6×6 k-mesh for the field's response in a reduced basis, spin-polarised): 3.2 min on 16 vCPUs (AMD EPYC).", "Together these used 61 vCPU-minutes."]}}